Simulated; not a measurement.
{"fragment": "CH2CH2OH", "formula": "C2H5O", "face": "Mo(110)", "about": "Part of a network of reactions for the thermal atomic layer deposition of Mo on itself. The slab was cut from the crystal at rev-vdW-DF2's lattice (a = 3.149 Å), and is 6.7 Å thick, with its lowest 50% of atoms held. In rev-vdW-DF2's tests of this slab with Cl, CO and an adatom, a finer k-mesh than the energies' moved an energy of adsorption by up to 0.03 eV (1.5%), a wider cell (where the site was the same) by 0.02 eV (0.8%), and more held layers by 0.02 eV (0.9%), where the percentages are of those energies' mean size. ", "method": "Plane-wave PAW DFT. rev-vdW-DF2 made the structures and vibrations, from starts that learned potentials proposed, and r²SCAN+rVV10, optB88-vdW and RPBE are single points on those structures. optB88-vdW is close kin to rev-vdW-DF2, so their agreement shows little, and RPBE has no dispersion, so it binds large fragments too weakly. A star marks what is adsorbed. Each fragment is alone in its cell on a clean face, where a film that grows is crowded and rough. Energies are electronic, with no zero-point energy unless they say so. The slab is Mo64, with its lowest 32 atoms held, in a cell of 1.12 nm² by 22.5 Å, with a dipole correction. Its k-mesh is 2×2 shifted for structures and 3×3 for energies, which are extrapolated from a Gaussian smearing of 0.2 eV. Each energy had a search for lower electronic states. rev-vdW-DF2's also tested for a magnet, and the other methods have spin only where it found one. Free molecules and solids were relaxed in rev-vdW-DF2 too, in cells and meshes of their own, and each method has one cutoff for them and the slab. Atoms count as bonded within 1.22 times the sum of their covalent radii plus 0.1 Å, and hollows of different stacking aren't told apart. Wavenumbers are with the slab held still, so by the reduced mass the stretch of a bond to one of its atoms is too low, by up to about half where that atom is much the lighter.", "search": "The learned potential PET-MAD relaxed 112 starts, which were made by docking it at random sites. It then tried 64 changes to the lowest. Another learned potential relaxed 144 more starts. DFT relaxed 5 of the proposed structures.", "known_errors": ["Against 9 binding energies of H, O and small molecules on Ru, Rh and Ir, derived from measurements, the mean absolute error was 0.33 eV (29% of the mean size) in rev-vdW-DF2, 0.49 (43%) in r²SCAN+rVV10, 0.33 (29%) in optB88-vdW and 0.29 (25%) in RPBE. In rev-vdW-DF2, all of them were too strong. RPBE's error is mostly that of NH₃ and two alkanes, which it binds too weakly or not at all. In rev-vdW-DF2, 7 differences between them of over 0.2 eV (0.61 on average) were 25% off, and 100% had the right sign. So rev-vdW-DF2 missed our pass mark (0.2 eV and 25%, with differences under 50% off and 85% right in sign). Trends between faces are barely tested. No measured case had a halogen, a precursor or a large ligand, or was on Mo or a compound.", "A random 75 early fragments were searched again, about three times as hard and from another seed. In rev-vdW-DF2 that found a state over 0.1 eV lower (3% of a mean formation energy) in 6 of them, by at most 0.8 eV. The larger ones among them had had about 50 to 65 starts on PET-MAD, where later ones have 112."], "first_starts_that_became_something_else_on_PET-MAD": {"C2H4* + OH*": 5}, "formation_energy_eV": {"reaction": "2 CH4(g) + H2O(g) → CH2CH2OH* + 2.5 H2(g)", "rev-vdW-DF2": 0.9, "r²SCAN+rVV10": 0.91, "optB88-vdW": 0.89, "RPBE": 2.19, "range": "1.30 eV, 106% of their mean size (0.02 eV without RPBE)", "signs": "agree"}, "in_rev-vdW-DF2": {"bonded": "C to 2 Mo; H to 1 Mo; O to 2 Mo", "bonds_to_the_slab_Å": {"C1–Mo(s)": [2.33, 2.47], "H2–Mo(s)": [2.13], "O7–Mo(s)": [2.32, 2.35]}, "own_bonds_Å": {"C1–H2": 1.13, "C1–H3": 1.1, "C1–C4": 1.5, "C4–H5": 1.1, "C4–H6": 1.1, "C4–O7": 1.51, "O7–H8": 0.98}, "bader_charge_e": -0.53, "bader_charges_e": {"C1": -0.38, "H2": -0.04, "H3": 0.03, "C4": 0.35, "H5": 0.04, "H6": 0.03, "O7": -1.11, "H8": 0.56}, "work_function_eV": {"clean": 4.84, "with_it": 4.03}, "d_band_centre_of_the_bonded_atoms_when_clean_eV": -0.21, "largest_move_of_a_slab_atom_Å": 0.1, "wavenumbers_cm-1": "100 134 219 235 265 337 394 527 545 727 892 966 1085 1113 1169 1226 1332 1345 1426 2596 2935 2940 3013 3467", "poses_and_their_eV_above_it_on_the_structures_mesh": [["C to 2 Mo; H to 1 Mo; O to 2 Mo", 0.0], ["C to 2 Mo; O to 1 Mo", 0.06], ["C to 3 Mo; H to 1 Mo (×2); C to 1 Mo; O to 1 Mo", 0.16], ["C to 3 Mo; H to 1 Mo (×2); O to 1 Mo", 0.23], ["C to 3 Mo; H to 1 Mo (×2); C to 1 Mo", 0.33]], "structure_Å": "C1 0.00 0.00 2.01; H2 -0.55 0.98 2.17; H3 -0.68 -0.74 2.46; C4 1.27 0.03 2.81; H5 1.45 -0.91 3.34; H6 1.34 0.89 3.51; O7 2.46 0.21 1.89; H8 3.27 0.43 2.39; Mo(s) 0.28 -1.17 0.02; Mo(s) -0.65 1.39 0.08; Mo(s) 3.07 -1.14 0.07; Mo(s) 2.10 1.49 -0.01"}, "run_times": ["a search for a fragment's poses with the learned potential PET-MAD (72 atoms): 413 s on 16 vCPUs (AMD EPYC).", "relaxations with a learned potential, and not DFT (72 atoms): 26 s on one shared H100.", "rev-vdW-DF2 relaxation of a slab, 6 runs (64 to 72 atoms): 29 to 146 s each on 16 vCPUs (AMD EPYC).", "rev-vdW-DF2 single point on a slab, with a search for lower electronic states, 4 runs (64 to 72 atoms): 19 to 354 s each on 16 vCPUs (AMD EPYC).", "r²SCAN+rVV10 single point on a slab, with a search for lower electronic states, 2 runs (64 to 72 atoms): 123 to 174 s each on 16 vCPUs (AMD EPYC).", "optB88-vdW single point on a slab, with a search for lower electronic states, 2 runs (64 to 72 atoms): 37 to 68 s each on 16 vCPUs (AMD EPYC).", "RPBE single point on a slab, with a search for lower electronic states, 2 runs (64 to 72 atoms): 32 to 60 s each on 16 vCPUs (AMD EPYC).", "rev-vdW-DF2 force constants of an adsorbate by finite differences in the DFT code, 2 runs (72 atoms): 352 to 506 s each on 16 vCPUs (AMD EPYC)."]}